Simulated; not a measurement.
{"formula": "Ag2V4O11", "space_group": "C2/m", "property": "point defect", "of": {"defect": "C on O's site", "site": ["O", "4i", 0.3187, 0, 0.3584]}, "method": {"name": "DD-RSH-CAM supercell at one k-point, with the atoms held where r²SCAN left them after a search in PBEsol, and corrected for its size", "program": "Our DFT code for the hybrid's energies, with VASP 6.6.1 for the search and the defect's orbitals, our DFT code for the band gap and the permittivities, and pydefect 0.10.1 for the correction", "known_error": "Four deep acceptors' levels were 0.4 to 1.2 eV deeper than measured. Those checks against measurement, and any on this hybrid's levels in the notes, took its energies from VASP, and weren't repeated with our DFT code's, which are used here."}, "notes": ["The remaining notes are on the crystal's structure and ground state.", "r²SCAN puts Cu's and Ag's filled d levels too high, so such a compound's gap is typically 0.8 to 1.5 eV too narrow, and can close."], "caution": "Some of these results are doubtful; see the notes after them.", "structure": {"cell": {"a": 15.271, "b": 3.542, "c": 9.449, "beta": 127.24}, "sites": [["Ag", "4i", 0.1172, 0, 0.7261], ["V", "4i", 0.1461, 0, 0.15], ["V", "4i", 0.3663, 0, 0.5776], ["O", "2a", 0, 0, 0], ["O", "4i", 0.1652, 0, 0.4092], ["O", "4i", 0.1782, 0, 0.0172], ["O", "4i", 0.3187, 0, 0.3584], ["O", "4i", 0.3465, 0, 0.7819], ["O", "4i", 0.5005, 0, 0.3119]], "relaxed_in": "r²SCAN", "starting_structure": "a measured one from the Crystallography Open Database"}, "values": {"host_band_gap_eV": 2.82, "stable_charges": null, "transition_levels": [{"charges": "+4/+3", "above_valence_band_eV": 0.93, "below_conduction_band_eV": 1.89}, {"charges": "+3/+2", "above_valence_band_eV": null, "below_conduction_band_eV": null}, {"charges": "+2/+1", "above_valence_band_eV": null, "below_conduction_band_eV": null}, {"charges": "+1/0", "above_valence_band_eV": null, "below_conduction_band_eV": null}]}, "ground_state": {"method": "r²SCAN", "program": "our DFT code", "energy_above_hull_meV_per_atom": 4, "magnetic_order": "none"}, "notes_on_the_results": {"notes": ["Charges from +4 to −2 were calculated, in a supercell of 102 atoms whose images lie 10.1 Å apart. There, at one mean-value k-point, away from Γ, VASP relaxed 23 defect structures with PBEsol, and then, with r²SCAN, the best at each charge that the defect held. A relaxation stops, often at its first step in the second functional, once it is predicted to gain under 4 meV more in the first or 8 meV in the second, and that gain is counted. One that runs out of steps may have up to 50 meV left. The size correction (after Kumagai and Oba) uses a static permittivity of 10 to 51 by axis. Of three sites it is on the one that is lowest at a charge of −2, by 0.12 and 1.00 eV in PBEsol. Its other charges were started only there, and on another site its levels may differ. Of the six sites that O has, only three were calculated.", "VASP then ran DD-RSH-CAM on eight of the defect's structures and on the perfect cell, with the atoms held. Those are the states that were stable in r²SCAN or might become so, and the hybrid hasn't tested any other charge. The valence-band top is the perfect cell's highest level, moved by r²SCAN's step from its k-point to the true top, and the gap of 2.8 eV is DD-RSH-CAM's by our DFT code. DD-RSH-CAM's share of exact exchange falls from 100% at short range to 16% at long range, which is the inverse of the crystal's electronic permittivity, and is half way between at 0.3 Å. Where a band edge is made of d levels whose shell isn't full, DD-RSH-CAM's gap can be far too wide: by 1 to 3 eV in the monoxides from MnO to NiO (Liu et al., 2020, J. Phys.: Condens. Matter 32, 015502). In our tests it is 0.7 eV too wide in TiO₂, whose shell is empty, and in LiCoO₂, whose cobalt has no moment, it is 6.5 eV where HSE06 gives 4.2. Our DFT code then ran each of VASP's DD-RSH-CAM supercells again, with its own PAW files, starting from VASP's spins, and sought no other spin. The hybrid's energies and forces, the potentials for its size corrections and the perfect cell's levels are all our DFT code's. VASP's runs give only the shapes and heights of the defect's orbitals, which decide whether a state counts, and the atoms' shares of the spin.", "As the Fermi level rises through the gap, the defect's charge seems to go from +4 to +3, then +2, then +1, then 0. (+4/+3) lies 0.93 eV above the valence-band top and 1.89 eV below the conduction-band bottom. (+3/+2) isn't settled: at a charge of +2, a further electron may well be held like the one before it, but this method can't show by how much. (+2/+1) isn't settled: at a charge of +2, a further electron may well be held like the one before it, but this method can't show by how much. (+1/0) isn't settled: at a charge of +1, a further electron may well be held like the one before it, but this method can't show by how much. It isn't known whether the defect can turn negative.", "Counting from the valence-band top, the study from r²SCAN's energies, in HSE06's gap of 1.9 eV, has (+4/+3) at 1.09 eV; (+3/+2) not settled; (+2/+1) not settled; (+1/0) not settled. That puts (+4/+3) 0.80 eV below HSE06's conduction-band bottom. Not all of that study's levels are settled. That study's figures are by VASP.", "At a charge of +3, with one unpaired electron and 78% of the atoms' spin on one V, it has 1 O at 1.19 Å, where O had 1 V at 1.73 Å (of which 1 V is now 3.34 Å away), and lies 1.1 Å off the site, and one O atom has moved 0.8 Å towards the defect's site. At a charge of +4, it has 1 O at 1.18 Å, where O had 1 V at 1.73 Å (of which 1 V is now 2.95 Å away), and lies 1.1 Å off the site, and one O atom has moved 1.0 Å towards the defect's site.", "At a charge of +3, DD-RSH-CAM leaves a force of 4.9 eV/Å, net of any in the perfect cell, on an atom, so that state might gain up to some tenths of an eV by relaxing.", "These further numbers aren't settled. Another state at a charge of +2 isn't counted, since some of the charge is in a band. If it is counted, then by DD-RSH-CAM's own states, at +4, +3, +2, +1, 0, −1 and −2, the metastable (+1/0) lies 1.39 eV above the valence-band top, (+3/+2) lies 0.08 eV inside the conduction band and (+2/+1) lies 2.84 eV inside the conduction band. A level so far inside a band says little of the defect, since one of its two states is then far from the lowest at its charge. The energy of so spread an electron depends on the cell. At its one k-point, the perfect crystal's lowest empty level lies 0.00 eV above the conduction-band bottom, and the electron gains up to 0.26 eV by exchange with itself.", "No charge more positive than +4 was calculated, though it may reach one, so a level may be missing. Only the nearest neighbours are listed, so longer bonds may be left out."]}, "run_times": {"this_property": ["Our DFT code, r²SCAN DFPT permittivity and Born charges with their ground state (17 atoms, 120 k-points, further k-points of its own for the field's response): 30 s on 16 vCPUs (AMD EPYC).", "Our DFT code, RPA@r²SCAN dielectric matrix at one q-point with its ground state (17 atoms, 3 k-points, 849 empty bands, 150 eV screening cutoff): 18 s on 16 vCPUs (AMD EPYC).", "Our DFT code, DD-RSH-CAM single point (17 atoms, 81 k-points): 2.1 min on 16 vCPUs (AMD EPYC).", "Our DFT code, DD-RSH-CAM's screened stand-in single point with band energies (17 atoms, 81 k-points, bands at 8 k-points): 4.7 min on 16 vCPUs (AMD EPYC).", "Our DFT code, r²SCAN single point (17 atoms, 48 k-points): 9 s on 4 vCPUs (AMD EPYC).", "Our DFT code, HSE06 single point with band energies (17 atoms, 81 k-points, bands at 8 k-points): 3.9 min on 16 vCPUs (AMD EPYC).", "Our DFT code, r²SCAN single point with band energies (17 atoms, 108 k-points, bands at 4 k-points): 21 s on 4 vCPUs (AMD EPYC).", "Our DFT code, r²SCAN DFPT Γ-point phonons, permittivity and Born charges with their ground state (17 atoms, 120 k-points, further k-points of its own for the field's response): 73 s on 16 vCPUs (AMD EPYC).", "pydefect, finite-size charge corrections, 32 runs: 2 to 4 s each on 4 vCPUs, summing to 92 s.", "pydefect, finite-size charge corrections, 7 runs: 2 to 4 s each on 16 vCPUs, summing to 23 s.", "Our DFT code, DD-RSH-CAM single point of a supercell, 8 runs (102 atoms, 1 k-point): from 2.1 min to 16 min (spin-polarised) on 16 vCPUs (Intel Xeon), summing to 54 min.", "Our DFT code, DD-RSH-CAM single point of a supercell (102 atoms, 1 k-point): 6.1 min on 4 vCPUs (Intel Xeon).", "Its runs, timed or not, include those on the perfect crystal, and the semilocal search for the defect's structures."]}}